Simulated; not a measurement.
{"formula": "InSe", "space_group": "P-6m2", "property": "Raman spectrum", "method": {"name": "harmonic modes at Γ, from force constants by displacements in r²SCAN+rVV10, and Born charges and Raman tensors by perturbation theory in r²SCAN, with Placzek's formula for a powder's areas at 532 nm and 300 K, off resonance", "program": "The DFT code, with our own scripts for the modes, their symmetries and their areas", "known_error": "In our tests on 40 insulators, half of 110 measured Raman lines were met within 1.4%, and nine in ten within 7%; the line of largest area was the one that is measured strongest in 8 of 10 crystals (whose spectra we took from memory), and no efficiency was set against a measured one."}, "notes": ["Strongest means of largest area. Widths aren't calculated, and a narrow line may stand taller.", "Only a few kinds of bond are examined in naming a mode's motion, so it may also stretch others.", "Polar modes are given at their transverse frequencies, with only the Raman area that is scattered within about 15 cm⁻¹ of those. Their longitudinal and oblique waves scatter at other frequencies, and are left out of the lines, the total and the shares."], "caution": "Some of these results are doubtful; see the notes after them.", "structure": {"cell": {"a": 4.019, "c": 16.836}, "sites": [["In", "2g", 0, 0, 0.0827], ["In", "2h", "1/3", "2/3", 0.4173], ["Se", "2g", 0, 0, 0.342], ["Se", "2i", "2/3", "1/3", 0.158]], "relaxed_in": "r²SCAN+rVV10", "starting_structure": "a calculated one from the Materials Project"}, "values": {"lines_allowed_by_symmetry": 11, "strongest_line_cm-1": 114, "strongest_line_percent_of_area": 90, "strongest_line_efficiency_1e-9_per_cm_per_sr": 11000, "total_efficiency_1e-9_per_cm_per_sr": 12000, "lines": [{"frequency_cm-1": 18, "symmetry": "E′", "area_percent_of_strongest": null, "kinetic_energy_and_motion": "In 61%, Se 39%"}, {"frequency_cm-1": 37, "symmetry": "E″", "area_percent_of_strongest": null, "kinetic_energy_and_motion": "In 62%, Se 38%"}, {"frequency_cm-1": 41, "symmetry": "E″", "area_percent_of_strongest": null, "kinetic_energy_and_motion": "In 63%, Se 37%"}, {"frequency_cm-1": 107, "symmetry": "A1′", "area_percent_of_strongest": "<1", "kinetic_energy_and_motion": "Se 70%, In 30%"}, {"frequency_cm-1": 114, "symmetry": "A1′", "area_percent_of_strongest": 100, "kinetic_energy_and_motion": "Se 69%, In 31%"}, {"frequency_cm-1": 172, "symmetry": "E″", "area_percent_of_strongest": "<1", "kinetic_energy_and_motion": "Se 62%, In 38%; stretches In–Se"}, {"frequency_cm-1": 174, "symmetry": "E″", "area_percent_of_strongest": 4, "kinetic_energy_and_motion": "Se 63%, In 37%; stretches In–Se"}, {"frequency_cm-1": 176, "symmetry": "E′", "area_percent_of_strongest": "<1", "kinetic_energy_and_motion": "Se 59%, In 41%; stretches In–Se"}, {"frequency_cm-1": 178, "symmetry": "E′", "area_percent_of_strongest": "<1", "kinetic_energy_and_motion": "Se 61%, In 39%; stretches In–Se"}, {"frequency_cm-1": 228, "symmetry": "A1′", "area_percent_of_strongest": 2, "kinetic_energy_and_motion": "In 70%, Se 30%"}, {"frequency_cm-1": 228, "symmetry": "A1′", "area_percent_of_strongest": 4, "kinetic_energy_and_motion": "In 69%, Se 31%"}], "optical_modes_by_where_symmetry_allows_them": {"Raman": "4A1′ + 4E″", "infrared": "3A2″", "Raman and infrared": "3E′"}, "mean_electronic_permittivity": 7.23}, "measured": ["Measured on InSe (phase not stated): electronic permittivity 4.9 (along c).", "Measured on InSe (phase not stated): electronic permittivity 6.2 (in the basal plane)."], "ground_state": {"method": "r²SCAN+rVV10", "program": "dft", "energy_above_hull_meV_per_atom": 0, "magnetic_order": "none"}, "notes_on_the_results": {"notes": ["Its lines under 50 cm⁻¹ aren't counted among the strongest, in the shares or in the efficiencies. They lie close to the laser's own line, and their areas go nearly as the inverse square of an unsure frequency. As calculated, and in percent of the strongest line above 50 cm⁻¹, those areas are 9 at 18, 1 at 37 and 35 at 41 cm⁻¹.", "In the vibration at 114 cm⁻¹, with the largest move of an atom taken as 0.1 Å, the first-order changes of length include +0.02 Å for In–Se (2.64 Å long) and +0.11 Å for In–In (2.79 Å long).", "With a least direct gap of only 0.80 eV in r²SCAN+rVV10, the Raman strengths are rough, and in our test a gap of 1.2 eV gave ZnO the wrong strongest line. They grow fast as a gap narrows, so any error in the gap shows in them, and a laser of 2.33 eV that is near the real gap, or above it, gives other strengths, by resonance.", "The lowest frequency is too near zero to tell whether the crystal would distort, since for such a vibration a real one under 20 cm⁻¹ can't be told from an imaginary one.", "A separate calculation of its harmonic spectrum, by frozen waves, found no imaginary mode at its own wavevectors.", "The remaining notes are on the crystal's structure and ground state.", "At its size, the gap in r²SCAN+rVV10 is typically 20 to 40% too narrow, by our tests, and can be under half the real one."]}, "run_times": {"this_property": ["r²SCAN+rVV10 finite-difference Γ-point phonons with their ground state (8 atoms, 128 k-points): 4.2 min on 4 vCPUs (Intel Xeon Platinum 8375C).", "r²SCAN DFPT permittivity and Born charges with their ground state (8 atoms, 128 k-points, further k-points of its own for the field's response): 21 s on 16 vCPUs (AMD EPYC).", "r²SCAN DFPT Raman tensors and χ⁽²⁾ with their ground state (8 atoms, 72 k-points, 300-point k-mesh for the density and further k-points of its own for the field's response): 3.7 min on 16 vCPUs (AMD EPYC).", "Together these used 81 vCPU-minutes."]}}